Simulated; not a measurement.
{"material": "Fe(110) on MoB(110) (α-MoB structure)", "family": "metal films on borides", "design": {"metal": "Fe(110)", "substrate": "MoB(110)"}, "interface": "Fe(110) on MoB(110) (α-MoB structure)", "metal_structure": "bcc", "model": "A clean film on a clean face, at 0 K. It is strained to a common cell with at least six of its atoms to a layer, and never to a smaller one or a multiple of that, even where the two lattices match, so it usually meets the face at many different sites. The work of adhesion is the work to part them, or twice the metal's surface energy if that is less. The contact angle follows from it by the Young–Dupré equation.", "method": "r²SCAN+rVV10 with PAW at 450 eV, in the DFT code. The learned potential PET-MAD searched for the face's reconstruction and the film's placing, and DFT relaxed the lowest that it found, with the ceramic's lower half held and the film's outer layers rigid. There is no dipole correction. Each material's crystal and surface energy, and an insulator's band edges, were calculated once beforehand, and aren't among this design's timed runs.", "check_against_measurements": {"summary": "The work of adhesion was compared with published wetting, mostly read at second hand (Samsonov 1973, Passerone 2006 and 2007, and others). Nearly all is of liquid drops, whose works were divided by 0.78, the median ratio of the liquids' measured tensions to the calculated surface energies. On 18 pairs, changes were 1.21 J/m² off, against 1.36 for predicting none. All 18 were calculated to wet fully, though 13 were measured at over 90°, perhaps on oxidised faces. Each value is then twice the metal's surface energy, whatever the substrate. With one disputed pair, Cu on TiB₂, the method is no better than predicting no change. The height is unchecked. Those pairs are all on TiB₂, ZrB₂ and HfB₂, so the other borides are unchecked, as are films of Sb, Bi and compounds.", "properties": {"work of adhesion": {"bar": "missed, with an error in a change of 1.21 J/m² where at most 0.45 was allowed, and 55% of signs right where 80% were needed", "least_change_taken_as_resolved": "1.3 J/m²"}}}, "known_limit": "The work to part is the strained film's, while the metal's surface energy is the unstrained one. The contact angle, the cap on the work of adhesion and any interface energy therefore mix the two, and may be biased where the strain changes the film's area by over 5%, as it does in this cell. The size of that bias wasn't calculated.", "warnings": ["PET-MAD has no spin and distorts iron films, so this placing is little better than random. A defect left in the film can lower the work by about 0.25 J/m².", "The pair was screened for reactions by a potential with no spin, which can miss this metal's."], "caution": "Some of these results are doubtful; see the notes after them.", "work_of_adhesion_J_per_m2": 4.1, "work_to_part_J_per_m2": 4.1, "work_to_part_before_sides_relax_J_per_m2": 5.69, "work_to_part_by_PET_MAD_J_per_m2": 5.31, "given_back_as_sides_relax_J_per_m2": {"film": 1.28, "ceramic": 0.31}, "contact_angle_degrees": 64, "metal_surface_energy_J_per_m2": 2.84, "ceramic_surface_energy_mean_of_both_faces_J_per_m2": 3.14, "first_layer_above_highest_ceramic_atom_angstrom": 1.44, "first_layer_to_nearest_ceramic_atom": {"Fe–Mo": {"least_angstrom": 2.42, "mean_angstrom": 2.65, "film_atoms": 18, "film_atoms_near_the_least": 16, "near_means_within_angstrom": 0.35}, "Fe–B": {"least_angstrom": 2.07, "mean_angstrom": 2.2, "film_atoms": 18, "film_atoms_near_the_least": 18, "near_means_within_angstrom": 0.35}}, "in_the_top_angstrom_of_a_cell_of_the_bare_face": "4 B and 2 Mo", "area_angstrom2": 111.7, "film_principal_strains": [0.0619, 0.0146], "angle_as_laid_between_film_shortest_in_plane_bond_and_face_shortest_repeat_degrees": 21.0, "k_mesh": [3, 2, 1], "crystals": ["MoB is indexed in I41/amd, with a = 3.111 Å, c = 16.931 Å, as DFT relaxed it. It started from the Crystallography Open Database's entry 9008953, which PET-MAD relaxed first."], "structure_relaxed_by_PET_MAD": {"cell_angstrom": [[-7.64, -4.259, 0.0], [3.32, -12.776, 0.0], [0.0, 0.0, 25.609]], "elements": ["Mo", "Mo", "Mo", "Mo", "Mo", "Mo", "B", "B", "B", "B", "B", "B", "Mo", "Mo", "Mo", "Mo", "Mo", "Mo", "B", "B", "B", "B", "B", "B", "Mo", "Mo", "Mo", "Mo", "Mo", "Mo", "B", "B", "B", "B", "B", "B", "Mo", "Mo", "Mo", "Mo", "Mo", "Mo", "B", "B", "B", "B", "B", "B", "Mo", "Mo", "Mo", "Mo", "Mo", "Mo", "B", "B", "B", "B", "B", "B", "Mo", "Mo", "Mo", "Mo", "Mo", "Mo", "B", "B", "B", "B", "B", "B", "Mo", "Mo", "Mo", "Mo", "Mo", "Mo", "B", "B", "B", "B", "B", "B", "Mo", "Mo", "Mo", "Mo", "Mo", "Mo", "B", "B", "B", "B", "B", "B", "Fe", "Fe", "Fe", "Fe", "Fe", "Fe", "Fe", "Fe", "Fe", "Fe", "Fe", "Fe", "Fe", "Fe", "Fe", "Fe", "Fe", "Fe", "Fe", "Fe", "Fe", "Fe", "Fe", "Fe", "Fe", "Fe", "Fe", "Fe", "Fe", "Fe", "Fe", "Fe", "Fe", "Fe", "Fe", "Fe", "Fe", "Fe", "Fe", "Fe", "Fe", "Fe", "Fe", "Fe", "Fe", "Fe", "Fe", "Fe", "Fe", "Fe", "Fe", "Fe", "Fe", "Fe", "Fe", "Fe", "Fe", "Fe", "Fe", "Fe", "Fe", "Fe", "Fe", "Fe", "Fe", "Fe", "Fe", "Fe", "Fe", "Fe", "Fe", "Fe"], "positions_angstrom": [[-3.82, -5.542, 5.65], [-1.606, -14.059, 5.65], [-2.713, -9.8, 5.65], [-1.606, -7.235, 5.649], [-2.713, -2.976, 5.649], [-0.499, -11.494, 5.649], [-1.502, -4.918, 5.5], [0.711, -13.436, 5.5], [-0.396, -9.177, 5.5], [-3.923, -7.859, 5.5], [-5.03, -3.6, 5.5], [-2.816, -12.118, 5.5], [-5.914, -7.217, 6.621], [-3.701, -15.734, 6.621], [-4.807, -11.476, 6.621], [0.487, -5.56, 6.621], [-0.62, -1.301, 6.621], [1.594, -9.819, 6.621], [0.523, -7.842, 6.202], [-0.584, -3.583, 6.202], [1.63, -12.1, 6.202], [-5.947, -4.935, 6.207], [-3.733, -13.452, 6.207], [-4.84, -9.194, 6.207], [-3.262, -7.685, 7.715], [-4.369, -3.427, 7.715], [-2.156, -11.944, 7.715], [-2.164, -5.091, 7.715], [0.049, -13.609, 7.715], [-1.057, -9.35, 7.715], [-0.888, -7.054, 7.713], [-1.995, -2.796, 7.713], [0.218, -11.313, 7.713], [-4.539, -5.722, 7.712], [-2.326, -14.239, 7.712], [-3.433, -9.981, 7.712], [-6.494, -5.098, 8.771], [-4.28, -13.615, 8.771], [-5.387, -9.356, 8.771], [1.068, -7.679, 8.771], [-0.039, -3.42, 8.771], [2.174, -11.937, 8.771], [-0.167, -5.726, 8.771], [-1.274, -1.468, 8.771], [0.94, -9.985, 8.771], [-5.26, -7.05, 8.771], [-3.046, -15.567, 8.771], [-4.153, -11.309, 8.771], [-3.871, -5.553, 9.916], [-1.639, -14.07, 9.896], [-2.746, -9.799, 9.9], [-1.585, -7.222, 9.897], [-2.68, -2.969, 9.902], [-0.446, -11.487, 9.907], [-1.45, -4.923, 9.92], [0.794, -13.436, 9.903], [-0.339, -9.186, 9.907], [-4.006, -7.856, 9.909], [-5.102, -3.604, 9.921], [-2.866, -12.115, 9.898], [-5.975, -7.229, 11.022], [-3.74, -15.748, 11.004], [-4.823, -11.473, 10.957], [0.514, -5.555, 10.997], [-0.574, -1.298, 11.003], [1.646, -9.82, 10.98], [0.368, -7.867, 10.935], [-0.73, -3.614, 10.991], [1.522, -12.115, 11.018], [-5.834, -4.924, 11.026], [-3.59, -13.435, 10.981], [-4.727, -9.174, 10.999], [-3.329, -7.669, 12.102], [-4.401, -3.421, 12.127], [-2.149, -11.917, 12.082], [-2.152, -5.114, 12.149], [0.09, -13.624, 12.076], [-0.999, -9.354, 12.13], [-0.902, -7.071, 12.088], [-2.008, -2.802, 12.088], [0.26, -11.308, 12.132], [-4.58, -5.725, 12.127], [-2.322, -14.23, 12.084], [-3.436, -9.953, 12.091], [-6.498, -5.09, 13.275], [-4.265, -13.589, 13.163], [-5.418, -9.374, 13.211], [1.182, -7.717, 12.997], [-0.085, -3.447, 13.18], [2.205, -11.939, 13.222], [-0.185, -5.798, 13.217], [-1.299, -1.484, 13.199], [1.01, -9.986, 13.271], [-5.342, -7.027, 13.273], [-3.045, -15.538, 13.202], [-4.099, -11.265, 13.144], [-3.613, -15.2, 15.092], [-4.937, -18.345, 15.091], [-3.063, -20.013, 15.156], [-3.991, -7.952, 14.532], [-4.771, -11.432, 14.989], [-5.897, -14.436, 15.232], [-7.069, -17.586, 14.506], [-6.975, -19.952, 14.044], [-5.874, -22.003, 14.661], [-7.026, -10.724, 14.95], [-7.911, -13.172, 14.596], [-8.107, -15.519, 14.07], [-9.215, -18.397, 13.988], [-9.269, -20.634, 14.584], [-0.529, -18.409, 14.036], [-9.347, -11.476, 14.004], [-10.33, -14.148, 14.016], [-2.664, -12.188, 14.478], [-1.715, -14.948, 16.398], [-2.145, -17.986, 16.203], [-1.394, -20.126, 16.485], [-2.692, -8.67, 16.225], [-3.047, -11.058, 16.374], [-3.878, -13.313, 16.257], [-4.247, -16.814, 16.248], [-5.32, -20.162, 16.157], [-4.244, -21.939, 16.351], [-5.284, -9.577, 16.114], [-6.209, -12.601, 16.27], [-6.556, -16.103, 16.209], [-7.121, -18.802, 16.326], [-7.619, -21.133, 16.024], [-7.012, -23.295, 16.214], [-8.369, -11.708, 16.381], [-8.502, -14.415, 16.296], [-8.772, -16.886, 16.101], [-2.935, -15.093, 18.09], [-3.231, -17.695, 18.09], [-3.526, -20.298, 18.09], [-4.595, -8.704, 18.09], [-4.891, -11.307, 18.09], [-5.186, -13.91, 18.09], [-5.482, -16.512, 18.09], [-5.777, -19.115, 18.09], [-6.073, -21.717, 18.09], [-7.142, -10.124, 18.09], [-7.438, -12.727, 18.09], [-7.733, -15.329, 18.09], [-8.028, -17.932, 18.09], [-8.324, -20.534, 18.09], [-0.98, -18.878, 18.09], [-9.689, -11.544, 18.09], [-9.984, -14.146, 18.09], [-2.64, -12.49, 18.09], [-1.662, -14.383, 20.109], [-1.957, -16.985, 20.109], [-2.253, -19.588, 20.109], [-3.322, -7.995, 20.109], [-3.618, -10.597, 20.109], [-3.913, -13.2, 20.109], [-4.209, -15.802, 20.109], [-4.504, -18.405, 20.109], [-4.8, -21.008, 20.109], [-5.869, -9.414, 20.109], [-6.164, -12.017, 20.109], [-6.46, -14.619, 20.109], [-6.755, -17.222, 20.109], [-7.051, -19.824, 20.109], [-7.346, -22.427, 20.109], [-8.415, -10.834, 20.109], [-8.711, -13.436, 20.109], [-9.006, -16.039, 20.109]]}, "structure_relaxed_by_DFT": {"cell_angstrom": [[-7.64, -4.259, 0.0], [3.32, -12.776, 0.0], [0.0, 0.0, 25.609]], "elements": ["Mo", "Mo", "Mo", "Mo", "Mo", "Mo", "B", "B", "B", "B", "B", "B", "Mo", "Mo", "Mo", "Mo", "Mo", "Mo", "B", "B", "B", "B", "B", "B", "Mo", "Mo", "Mo", "Mo", "Mo", "Mo", "B", "B", "B", "B", "B", "B", "Mo", "Mo", "Mo", "Mo", "Mo", "Mo", "B", "B", "B", "B", "B", "B", "Mo", "Mo", "Mo", "Mo", "Mo", "Mo", "B", "B", "B", "B", "B", "B", "Mo", "Mo", "Mo", "Mo", "Mo", "Mo", "B", "B", "B", "B", "B", "B", "Mo", "Mo", "Mo", "Mo", "Mo", "Mo", "B", "B", "B", "B", "B", "B", "Mo", "Mo", "Mo", "Mo", "Mo", "Mo", "B", "B", "B", "B", "B", "B", "Fe", "Fe", "Fe", "Fe", "Fe", "Fe", "Fe", "Fe", "Fe", "Fe", "Fe", "Fe", "Fe", "Fe", "Fe", "Fe", "Fe", "Fe", "Fe", "Fe", "Fe", "Fe", "Fe", "Fe", "Fe", "Fe", "Fe", "Fe", "Fe", "Fe", "Fe", "Fe", "Fe", "Fe", "Fe", "Fe", "Fe", "Fe", "Fe", "Fe", "Fe", "Fe", "Fe", "Fe", "Fe", "Fe", "Fe", "Fe", "Fe", "Fe", "Fe", "Fe", "Fe", "Fe", "Fe", "Fe", "Fe", "Fe", "Fe", "Fe", "Fe", "Fe", "Fe", "Fe", "Fe", "Fe", "Fe", "Fe", "Fe", "Fe", "Fe", "Fe"], "positions_angstrom": [[-3.82, -5.542, 5.65], [-1.606, -14.059, 5.65], [-2.713, -9.8, 5.65], [-1.606, -7.235, 5.649], [-2.713, -2.976, 5.649], [-0.499, -11.494, 5.649], [-1.502, -4.918, 5.5], [0.711, -13.436, 5.5], [-0.396, -9.177, 5.5], [-3.923, -7.859, 5.5], [-5.03, -3.6, 5.5], [-2.816, -12.118, 5.5], [-5.914, -7.217, 6.621], [-3.701, -15.734, 6.621], [-4.807, -11.476, 6.621], [0.487, -5.56, 6.621], [-0.62, -1.301, 6.621], [1.594, -9.819, 6.621], [0.523, -7.842, 6.202], [-0.584, -3.583, 6.202], [1.63, -12.1, 6.202], [-5.947, -4.935, 6.207], [-3.733, -13.452, 6.207], [-4.84, -9.194, 6.207], [-3.262, -7.685, 7.715], [-4.369, -3.427, 7.715], [-2.156, -11.944, 7.715], [-2.164, -5.091, 7.715], [0.049, -13.609, 7.715], [-1.057, -9.35, 7.715], [-0.888, -7.054, 7.713], [-1.995, -2.796, 7.713], [0.218, -11.313, 7.713], [-4.539, -5.722, 7.712], [-2.326, -14.239, 7.712], [-3.433, -9.981, 7.712], [-6.494, -5.098, 8.771], [-4.28, -13.615, 8.771], [-5.387, -9.356, 8.771], [1.068, -7.679, 8.771], [-0.039, -3.42, 8.771], [2.174, -11.937, 8.771], [-0.167, -5.726, 8.771], [-1.274, -1.468, 8.771], [0.94, -9.985, 8.771], [-5.26, -7.05, 8.771], [-3.046, -15.567, 8.771], [-4.153, -11.309, 8.771], [-3.846, -5.555, 9.905], [-1.63, -14.068, 9.894], [-2.739, -9.802, 9.911], [-1.59, -7.225, 9.902], [-2.697, -2.968, 9.897], [-0.474, -11.483, 9.9], [-1.446, -4.92, 9.903], [0.768, -13.432, 9.906], [-0.34, -9.179, 9.904], [-3.987, -7.862, 9.916], [-5.094, -3.605, 9.905], [-2.868, -12.114, 9.906], [-5.959, -7.232, 10.98], [-3.753, -15.75, 10.963], [-4.833, -11.476, 10.962], [0.535, -5.549, 10.969], [-0.59, -1.294, 10.972], [1.647, -9.811, 10.958], [0.378, -7.852, 10.939], [-0.73, -3.593, 10.944], [1.491, -12.108, 10.974], [-5.814, -4.938, 10.966], [-3.591, -13.438, 10.958], [-4.714, -9.188, 10.994], [-3.327, -7.676, 12.101], [-4.42, -3.425, 12.062], [-2.178, -11.92, 12.078], [-2.117, -5.098, 12.073], [0.082, -13.618, 12.08], [-1.007, -9.353, 12.074], [-0.907, -7.061, 12.136], [-2.043, -2.792, 12.154], [0.211, -11.3, 12.151], [-4.535, -5.729, 12.178], [-2.312, -14.241, 12.112], [-3.407, -9.97, 12.183], [-6.544, -5.099, 13.092], [-4.276, -13.597, 13.106], [-5.41, -9.376, 13.167], [1.132, -7.685, 13.044], [-0.049, -3.409, 13.06], [2.178, -11.95, 13.133], [-0.188, -5.765, 13.182], [-1.343, -1.498, 13.231], [0.95, -9.969, 13.16], [-5.282, -7.035, 13.268], [-3.039, -15.563, 13.14], [-4.065, -11.28, 13.215], [-3.922, -15.488, 15.012], [-4.729, -18.1, 15.093], [-3.124, -20.548, 15.131], [-4.007, -7.843, 14.858], [-4.854, -11.686, 15.08], [-5.805, -14.121, 15.033], [-7.154, -17.649, 14.785], [-7.081, -20.0, 14.213], [-5.62, -21.832, 14.848], [-7.012, -10.477, 15.105], [-7.88, -13.091, 14.855], [-8.019, -15.521, 14.243], [-9.294, -18.495, 14.142], [-9.512, -20.829, 14.821], [-0.421, -18.315, 14.204], [-9.361, -11.414, 14.164], [-10.321, -14.074, 14.3], [-2.522, -12.183, 14.783], [-1.31, -15.112, 16.671], [-1.547, -17.934, 16.772], [-1.754, -20.409, 17.002], [-2.776, -8.805, 16.714], [-3.211, -11.275, 16.882], [-3.601, -13.822, 16.696], [-3.712, -16.774, 16.913], [-4.034, -19.315, 16.951], [-4.419, -21.762, 16.926], [-5.394, -10.019, 16.794], [-5.953, -12.689, 16.895], [-6.045, -15.779, 16.676], [-6.327, -18.26, 16.936], [-6.793, -20.697, 16.713], [-6.982, -23.258, 16.611], [-8.162, -11.609, 16.851], [-8.306, -14.455, 16.734], [-8.602, -16.916, 16.746], [-2.52, -15.951, 18.821], [-2.816, -18.553, 18.821], [-3.112, -21.156, 18.821], [-4.181, -9.562, 18.821], [-4.476, -12.165, 18.821], [-4.772, -14.768, 18.821], [-5.067, -17.37, 18.821], [-5.363, -19.973, 18.821], [-5.658, -22.575, 18.821], [-6.727, -10.982, 18.821], [-7.023, -13.585, 18.821], [-7.318, -16.187, 18.821], [-7.614, -18.79, 18.821], [-7.909, -21.392, 18.821], [-0.565, -19.736, 18.821], [-9.274, -12.402, 18.821], [-9.57, -15.004, 18.821], [-2.225, -13.348, 18.821], [-1.247, -15.241, 20.84], [-1.543, -17.843, 20.84], [-1.838, -20.446, 20.84], [-2.907, -8.853, 20.84], [-3.203, -11.455, 20.84], [-3.498, -14.058, 20.84], [-3.794, -16.66, 20.84], [-4.089, -19.263, 20.84], [-4.385, -21.866, 20.84], [-5.454, -10.272, 20.84], [-5.75, -12.875, 20.84], [-6.045, -15.477, 20.84], [-6.34, -18.08, 20.84], [-6.636, -20.682, 20.84], [-6.932, -23.285, 20.84], [-8.001, -11.692, 20.84], [-8.296, -14.294, 20.84], [-8.592, -16.897, 20.84]]}, "notes_on_the_results": {"warnings": ["The first layer's atoms have moved sideways against one another by 0.9 Å in rms, so that layer has turned or rearranged under the rest of the film, and the results are for that structure. In PET-MAD this placing takes 5.31 J/m² to part, against a median of 5.05 for all 16.", "Relaxed from where they part, the two sides would give 4.33 J/m². The work to part is less, since a side lies lower when it's relaxed as it was first made."]}, "run_times": ["search of a film's placings with PET-MAD (168 atoms): 497 s on 16 vCPUs (AMD EPYC).", "r²SCAN+rVV10 relaxation of a slab, 2 runs (168 atoms): 316 to 4,073 s each on 60 vCPUs (AMD EPYC, Intel Xeon).", "r²SCAN+rVV10 relaxation of a slab, 5 runs (72 to 96 atoms): 115 to 3,129 s each on 16 vCPUs (AMD EPYC, Intel Xeon)."]}